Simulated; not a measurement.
{"formula": "TiMnAs2", "space_group": "P-3m1", "property": "magnetocrystalline anisotropy and orbital moments", "method": {"name": "r²SCAN with spin–orbit coupling, in the projected form, by second variation, summed by tetrahedra", "program": "dft", "known_error": "On 20 ferromagnetic metals in our tests, given their measured structures and orders, it had the measured easy direction for 16 and the anisotropy constant within a factor of two for 10, but another order can reverse its sign. r²SCAN has no unique form for spins that can tilt. On 60 random magnets with small cells, in the DFT code but with smearing, older PAW data and coarser k-meshes, the spin–orbit part in its multicollinear form, which we trust less, differed from the projected form's by a median of 21%, and had the other sign for 6. In the projected form, second variation came within 10% of self-consistent runs for 56 of the 58 of those that had both."}, "notes": ["The anisotropy is for 0 K, and includes the dipolar energy. We haven't tested the orbital moments against measurements.", "The remaining notes are on the crystal's structure and ground state.", "r²SCAN can give a metal moments that are too large, or that the real one lacks, and can choose the wrong order."], "values": {"anisotropy_constant_MJ_per_m3": -0.58, "anisotropy_energy_meV_per_magnetic_atom": -0.25, "easy_plane_at_right_angles_to": "c", "direction_is_clear_of_the_k_point_error": true, "field_that_turns_it_out_of_the_plane_T": 2.1, "spin_magnetisation_T": 0.7, "orbital_moments_μB": {"spins along c": {"Ti": -0.011, "Mn": 0.013, "As": 0.003}, "spins along a": {"Ti": -0.005, "Mn": 0.02, "As": 0.003}}}, "structure": {"cell": {"a": 3.65, "c": 6.046}, "sites": [["Ti", "1a", 0, 0, 0], ["Mn", "1b", 0, 0, 0.5], ["As", "2d", "1/3", "2/3", 0.2536]], "relaxed_in": "r²SCAN", "starting_structure": "a calculated one, made by putting other elements into a structure from the Materials Project or the Crystallography Open Database and relaxing it with the learned potential PET-OMat"}, "ground_state": {"method": "r²SCAN", "program": "dft", "energy_above_hull_meV_per_atom": 0, "magnetic_order": "ferromagnetic"}, "notes_on_the_results": {"notes": ["Spin–orbit coupling is added to the collinear state by second variation. In r²SCAN the spin moments within atomic spheres are Ti 0.33, Mn 3.78, As −0.08 μB. The magnetic atoms are taken to be those of Mn.", "The spins lie in the plane at right angles to c. Along c they cost 0.251 meV per magnetic atom more, so K = −0.58 MJ/m³, to within about 0.03 from the k-points and how they are summed.", "In meV per magnetic atom, the energy along a less that along c is made of −0.178 from spin–orbit coupling in second variation with smearing, −0.025 from removing the smearing and −0.048 from the dipolar fields between the atoms (without a sample's shape). Half the change in each element's spin–orbit energy is Ti −0.051, Mn −0.049, As −0.084. That splits what two elements cause together equally between them, and would add up to the first part if second order were exact.", "Orbital moments are means over a site's atoms, projected on orthogonalised (Löwdin) atomic orbitals, in second variation, and positive where parallel to the atom's spin.", "As a magnet it has no easy axis, and so no magnetic hardness.", "The dipolar part is summed over the spin density of the run without spin–orbit coupling. It leaves out each atom's field on itself, taking an atom to be all the points that lie nearest to it. With touching spheres as the atoms, it would be −0.052 meV per magnetic atom, in place of −0.048.", "In its projected form, r²SCAN sees the spin density only along the direction that is being tested, so a tilt of the spins away from that direction has no exchange field.", "The finest k-mesh has 4,800 points. The directions' energies are summed on it by tetrahedra, which have no smearing but converge more slowly with the k-mesh. The density, the spin and orbital moments and the elements' shares have a Gaussian smearing of 0.1 eV. The PAW data and the cutoff, of 528 eV, are the defaults of the DFT code."]}, "run_times": {"this_property": ["r²SCAN single point (4 atoms, 600 k-points, spin-polarised): 13 s on 4 vCPUs (Intel Xeon).", "NumPy and SciPy, dipolar sum over the spin density: 2 s on 4 vCPUs (Intel Xeon).", "r²SCAN single point with force-theorem magnetic anisotropy, continued from the converged state (4 atoms, 600 k-points, 4,800-point k-mesh for the non-self-consistent bands, spin-polarised): 84 s on 4 vCPUs (Intel Xeon).", "Together these used 6.6 vCPU-minutes."]}}